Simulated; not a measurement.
{"formula": "Lu3Ga5O12", "space_group": "Ia-3d", "property": "point defect", "of": {"defect": "Sm on Lu's site"}, "method": {"name": "HSE06 supercell at one k-point, with the atoms held where r²SCAN left them after a search in PBEsol, and corrected for its size, with the 4f electrons of Sm held in the core, as many as Sm³⁺ has", "program": "VASP 6.6.1, with our DFT code for the band gap and the permittivities, and pydefect 0.10.1 for the correction", "known_error": "This sort of defect wasn't checked systematically, but donors' levels deeper than 0.1 eV were 0.3 eV from measured ones on average, and anion vacancies' 0.5 eV; any level at which the 4f shell of Sm gains or loses an electron is missing, and so is any charge that needs one."}, "notes": ["An electron that might trap itself beside it wasn't sought.", "The remaining notes are on the crystal's structure and ground state.", "The gap in r²SCAN is typically 20 to 30% too narrow, by our tests."], "caution": "Some of these results are doubtful; see the notes after them.", "structure": {"cell": {"a": 12.172}, "sites": [["Lu", "24c", 0.125, 0, 0.25], ["Ga", "16a", 0, 0, 0], ["Ga", "24d", 0.375, 0, 0.25], ["O", "96h", 0.0266, 0.0569, 0.6505]], "relaxed_in": "r²SCAN", "starting_structure": "a calculated one from the Materials Project"}, "values": {"stable_charges": null, "transition_levels": null}, "ground_state": {"method": "r²SCAN", "program": "our DFT code", "energy_above_hull_meV_per_atom": 0, "magnetic_order": "none"}, "notes_on_the_results": {"notes": ["Charges from +2 to −2 were calculated, in a supercell of 80 atoms whose images lie 10.5 Å apart. There, at one mean-value k-point, away from Γ, VASP relaxed 16 defect structures with PBEsol, and then, with r²SCAN, the best at each charge that the defect held. A relaxation stops, often at its first step in the second functional, once it is predicted to gain under 4 meV more in the first or 8 meV in the second, and that gain is counted. One that runs out of steps may have up to 50 meV left. The size correction (after Kumagai and Oba) uses a static permittivity of 13.2.", "VASP then ran HSE06 on two of the defect's structures and on the perfect cell, with the atoms held. Those are the states that were stable in r²SCAN or might become so, and the hybrid hasn't tested any other charge. The valence-band top is the perfect cell's highest level, moved by r²SCAN's step from its k-point to the true top, and the gap of 5.2 eV is HSE06's by our DFT code.", "Its levels in HSE06 aren't settled, since the study in r²SCAN, with self-interaction taken out, traps a hole on it, and the hybrid binds it less than that study does, and by under 0.6 eV if at all, on a structure from that study.", "Counting from the valence-band top, the study from r²SCAN's energies, in the same gap, has (+1/0) at 0.52 eV. That study's energy at a charge of +1 isn't plain r²SCAN's, whose self-interaction tends to spread a carrier. The trapped hole's energy is taken from its orbital, as calculated in the same structure without that carrier. Not all of that study's levels are settled.", "These further numbers aren't settled. By HSE06's own states, at +1 and 0, (+1/0) lies 0.17 eV above the valence-band top."]}, "run_times": {"this_property": ["Our DFT code, r²SCAN single point (80 atoms, 3×3×3 k-mesh): 17 s on 16 vCPUs (AMD EPYC).", "Our DFT code, HSE06 single point (80 atoms, 2×2×2 k-mesh): 3.9 min on 32 vCPUs (AMD EPYC).", "Our DFT code, r²SCAN single point with band energies (80 atoms, 3×3×3 k-mesh, bands at 4 k-points): 20 s on 16 vCPUs (AMD EPYC).", "Our DFT code, r²SCAN DFPT Γ-point phonons, permittivity and Born charges with their ground state (80 atoms, 3×3×3 k-mesh, further k-points of its own for the field's response): 8.7 min on 16 vCPUs (AMD EPYC).", "pydefect, finite-size charge corrections, 20 runs: 2 to 3 s each on 4 vCPUs, summing to 44 s.", "Its runs, timed or not, include those on the perfect crystal, and the semilocal search for the defect's structures."]}}